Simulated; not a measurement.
{"formula": "Sc2Pd4GaSn", "space_group": "R-3m", "property": "Bader charges", "method": {"name": "r²SCAN, with Bader's analysis of the density", "program": "our DFT code", "known_error": "In our tests on over 100 crystals, our DFT code's and VASP's mean charges of an element differed by 0.01 e in the median, and by about 0.3 e at most, in perchlorates, where our DFT code's match a calculation with all the electrons."}, "notes": ["Sites are numbered by element in the order of the structure's list, and are given only where an element's atoms differ by 0.05 e or more.", "A Bader charge is not an oxidation state: in a salt it's usually smaller, and in an alloy it also counts how the atoms share the space.", "Our own script averages the atoms' charges, and gives any maximum of the density on a bond between two like atoms of a non-metal or metalloid to those atoms.", "Electrons between the atoms, as in an electride, count as an atom's unless the density has a maximum there.", "The values leave out spin–orbit coupling."], "structure": {"cell": {"a": 4.553, "c": 22.33}, "sites": [["Sc", "6c", 0, 0, 0.2514], ["Pd", "6c", 0, 0, 0.1193], ["Pd", "6c", 0, 0, 0.3722], ["Ga", "3a", 0, 0, 0], ["Sn", "3b", 0, 0, 0.5]], "relaxed_in": "r²SCAN", "starting_structure": "a calculated one from the Alexandria database"}, "values": {"mean_charges_e": {"Sc": 1.63, "Pd": -0.91, "Ga": 0.24, "Sn": 0.13}, "charges_of_unlike_sites_e": {"Pd1": -0.94, "Pd2": -0.88}, "mean_basin_volumes_Å3": {"Sc": 10.2, "Pd": 19.8, "Ga": 14.5, "Sn": 19.5}}, "ground_state": {"method": "r²SCAN", "program": "our DFT code", "energy_above_hull_meV_per_atom": 2, "magnetic_order": "none"}, "run_times": {"this_property": ["Our DFT code, r²SCAN single point with Bader charges (8 atoms, 864 k-points): 19 s on 4 vCPUs (AMD EPYC)."]}}